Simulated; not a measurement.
{"formula": "Ba3ZnSb2O9", "space_group": "P-3m1", "property": "effective masses", "method": {"name": "r²SCAN without spin–orbit coupling or phonons, as the bare bands' conductivity masses, averaged over each edge's carriers at 300 K", "program": "The DFT code and BoltzTraP2 26.3.1"}, "notes": ["A carrier's mass is the harmonic mean over directions.", "The distance to the next band is the least at one k-point, among the states within 0.1 eV of the edge.", "The remaining notes are on the crystal's structure and ground state.", "The gap of an oxide of Zn, Cd, In or tetravalent Sn in r²SCAN is often half the real one."], "caution": "Some of these results are doubtful; see the notes after them.", "values": {"electron_mass_mₑ": 0.21, "electron_masses_by_direction_mₑ": {"in the ab plane": 0.21, "along c": 0.22}, "electron_density_of_states_mass_mₑ": 0.2, "effective_density_of_conduction_states_at_300_K_per_cm3": 2.3e+18, "conduction_bottom_at": "Γ", "distance_to_the_next_conduction_band_eV": 4.53, "hole_mass_mₑ": 2.2, "hole_masses_by_direction_mₑ": {"in the ab plane": 1.8, "along c": 4.3}, "hole_density_of_states_mass_mₑ": 7.6, "effective_density_of_valence_states_at_300_K_per_cm3": 5.3e+20, "valence_top_at": "A", "distance_to_the_next_valence_band_eV": 0.0}, "structure": {"cell": {"a": 5.778, "c": 7.109}, "sites": [["Ba", "1a", 0, 0, 0], ["Ba", "2d", "1/3", "2/3", 0.3443], ["Zn", "1b", 0, 0, 0.5], ["Sb", "2d", "1/3", "2/3", 0.828], ["O", "3e", 0.5, 0, 0], ["O", "6i", 0.1707, 0.8293, 0.6772]], "relaxed_in": "r²SCAN", "starting_structure": "a calculated one from the Open Quantum Materials Database"}, "ground_state": {"method": "r²SCAN", "program": "dft", "energy_above_hull_meV_per_atom": 0, "magnetic_order": "none"}, "notes_on_the_results": {"notes": ["Two bands meet at the valence top, to within 5 meV.", "The gap of these bands, 0.98 eV, is well under HSE06's with spin–orbit coupling, 1.92, so a light band's mass is probably too light."], "on_the_method": {"known_error": "These bands' gap is far from HSE06's, which our tests don't cover, and a light band's mass can then be off by a factor of two or more."}}, "run_times": {"this_property": ["r²SCAN single point with band energies, 2 runs (15 atoms, 135 k-points): 10 s (bands at 1 k-point) and 16 s (bands at 38 k-points) on 4 vCPUs (AMD EPYC).", "r²SCAN single point with band energies, 5 runs (15 atoms, 135 k-points): from 9 s (bands at 106 k-points) to 21 s (bands at 320 k-points) on 16 vCPUs (AMD EPYC), summing to 73 s.", "BoltzTraP2, band interpolation and Boltzmann transport (15 atoms, 8 bands, 590 irreducible k-points): 16 s on 4 vCPUs (Intel Xeon).", "Together these used 22 vCPU-minutes."]}}